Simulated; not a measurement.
{"formula": "CaAgSb", "space_group": "Pnma", "property": "point defect", "of": {"defect": "Ho on Ca's site"}, "method": {"name": "HSE06 supercell at one k-point, with the atoms held where r²SCAN left them after a search in PBEsol, and corrected for its size, with the 4f electrons of Ho held in the core, as many as Ho³⁺ has", "program": "VASP 6.6.1, with our DFT code for the band gap and the permittivities, and pydefect 0.10.1 for the correction", "known_error": "This sort of defect wasn't checked systematically, but donors' levels deeper than 0.1 eV were 0.3 eV from measured ones on average, and anion vacancies' 0.5 eV; any level at which the 4f shell of Ho gains or loses an electron is missing, and so is any charge that needs one."}, "notes": ["Charges from +1 to −1 were calculated, in a supercell of 48 atoms whose images lie 11.5 Å apart. There, at one mean-value k-point, away from Γ, VASP relaxed eight defect structures with PBEsol, and then, with r²SCAN, the best at each charge that the defect held. A relaxation stops, often at its first step in the second functional, once it is predicted to gain under 4 meV more in the first or 8 meV in the second, and that gain is counted. One that runs out of steps may have up to 50 meV left. The size correction (after Kumagai and Oba) uses a static permittivity of 19 to 21 by axis.", "The 4f electrons of Ho are held in the core, so any band edge, level or trapping that they would bring is left out.", "A DX centre isn't ruled out, since the search has missed that deep state of charge −1 in other such donors. Only the nearest neighbours are listed, so longer bonds may be left out.", "A shallow level's depth isn't the hybrid's own, since the model takes its mass and permittivity from the study in r²SCAN.", "The remaining notes are on the crystal's structure and ground state.", "A real form can lie above another if it is made at high pressure or temperature. DFT can also misrank two forms, as r²SCAN puts rutile above anatase, and hcp Co above bcc."], "caution": "The crystal's structure or ground state is in some doubt; see the notes after the results.", "values": {"host_band_gap_eV": 0.42, "stable_charges": [1, 0], "further_charges_may_be_stable": true, "transition_levels": [{"charges": "+1/0", "above_valence_band_eV": 0.4, "below_conduction_band_eV": 0.02, "kind": "shallow donor"}]}, "structure": {"cell": {"a": 7.713, "b": 4.586, "c": 8.47}, "sites": [["Ca", "4c", 0.0223, 0.25, 0.1932], ["Ag", "4c", 0.1382, 0.25, 0.5634], ["Sb", "4c", 0.2566, 0.25, 0.8847]], "relaxed_in": "r²SCAN", "starting_structure": "a measured one from the Crystallography Open Database"}, "ground_state": {"method": "r²SCAN", "program": "our DFT code", "energy_above_hull_meV_per_atom": 7, "magnetic_order": "none"}, "notes_on_the_results": {"notes": ["VASP then ran HSE06 on two of the defect's structures and on the perfect cell, with the atoms held. Those are the states that were stable in r²SCAN or might become so, and the hybrid hasn't tested any other charge. The valence-band top is the perfect cell's highest level, moved by r²SCAN's step from its k-point to the true top, and the gap of 0.4 eV is HSE06's by our DFT code. These values leave out spin–orbit coupling, which narrows the ground state's gap by 0.07 eV.", "As the Fermi level rises through the gap, the defect's charge goes from +1 to 0. (+1/0) is shallow: no deeper state of its electron was found, and a hydrogen-like model with a calculated band mass of 0.55 free-electron masses binds it by roughly 0.018 eV. No negative state was found to be stable in the gap.", "Counting from the valence-band top, the study from r²SCAN's energies, in the same gap, has (+1/0) shallow, about 0.018 eV from the conduction-band bottom by a hydrogen-like model.", "At a charge of +1, it has 5 Sb at 3.09 to 3.25 Å and 6 Ag at 3.28 to 3.65 Å, where Ca had 5 Sb at 3.18 to 3.29 Å and 6 Ag at 3.26 to 3.67 Å.", "The remaining notes are on the crystal's structure and ground state.", "The crystal lies 7 meV per atom above another structure of this formula, one built by analogy with a form of CaAgAs, in space group P-62m.", "In r²SCAN, a gap as narrow as this crystal's is often half the real one, or less."]}, "run_times": {"this_property": ["Our DFT code, r²SCAN single point (12 atoms, 45 k-points): 9 s on 4 vCPUs (AMD EPYC).", "Our DFT code, HSE06 single point with band energies, 4 runs (12 atoms, 54 k-points): from 2.4 min (bands at 4 k-points) to 4.7 min (bands at 13 k-points) on 16 vCPUs (AMD EPYC), summing to 13 min.", "Our DFT code, r²SCAN single point with band energies (12 atoms, 72 k-points, bands at 4 k-points): 13 s on 4 vCPUs (AMD EPYC).", "Our DFT code, r²SCAN DFPT Γ-point phonons, permittivity and Born charges with their ground state (12 atoms, 144 k-points, further k-points of its own for the field's response): 4.0 min on 16 vCPUs (AMD EPYC).", "pydefect, finite-size charge corrections, 8 runs: 2 to 3 s each on 4 vCPUs, summing to 22 s.", "Its runs, timed or not, include those on the perfect crystal, and the semilocal search for the defect's structures."]}}